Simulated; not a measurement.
{"formula": "CrFe3Pd12", "space_group": "P4/mmm", "property": "plasma frequency and Fermi velocity", "method": {"name": "r²SCAN", "program": "The DFT code and BoltzTraP2 26.3.1", "known_error": "In our tests on 28 metals, its plasma frequencies missed the measured ones by 13% in the median and were mostly too high, most of all in the magnets Fe and FeSn, at 1.7 and 2.6 times the measured."}, "notes": ["BoltzTraP2 interpolated the bands from 1467 irreducible k-points. The sums over the Fermi surface are at 300 K, without spin–orbit coupling. The plasma frequency is Drude's, unscreened. All electrons are taken to have one mean free path λ, which isn't calculated. Correlations that make electrons heavier are left out.", "These are the figures of the magnetic order that is given, and can change much with that order.", "The remaining notes are on the crystal's structure and ground state.", "r²SCAN puts the magnetic metals Cr, Fe and Co too low in energy beside many of their compounds, so one that has been made can seem unstable, most of all where that element is among its competing phases.", "r²SCAN can give a metal moments that are too large, or that the real one lacks, and can choose the wrong order."], "values": {"plasma_frequency_eV": 4.11, "rms_fermi_velocity_1e5_m_per_s": 3.73, "resistivity_times_mean_free_path_1e-16_ohm_m2": 15.0, "lowest_plasma_frequency_eV": 3.87, "highest_plasma_frequency_eV": 4.23, "resistivity_times_mean_free_path_along_best_axis_1e-16_ohm_m2": 13.3, "resistivity_times_mean_free_path_along_worst_axis_1e-16_ohm_m2": 20.5, "spin_polarisation_of_current_percent": 46}, "structure": {"cell": {"a": 3.875, "c": 15.443}, "sites": [["Cr", "1a", 0, 0, 0], ["Fe", "1b", 0, 0, 0.5], ["Fe", "2g", 0, 0, 0.25], ["Pd", "1c", 0.5, 0.5, 0], ["Pd", "1d", 0.5, 0.5, 0.5], ["Pd", "2h", 0.5, 0.5, 0.252], ["Pd", "4i", 0, 0.5, 0.129], ["Pd", "4i", 0, 0.5, 0.3761]], "relaxed_in": "r²SCAN", "starting_structure": "a calculated one from the Alexandria database"}, "ground_state": {"method": "r²SCAN", "program": "dft", "energy_above_hull_meV_per_atom": 11, "magnetic_order": "ferrimagnetic"}, "notes_on_the_results": {"notes": ["The plasma frequency is 4.23 eV in the ab plane and 3.87 along c, with a root mean square of 4.11.", "The resistivity times λ is 13.3 × 10⁻¹⁶ Ω m² in the ab plane and 20.5 along c, with a harmonic mean of 15.0.", "The mean plasma frequency is 3.52 eV for the majority spin and 2.13 eV for the minority spin, which add in squares. In these sums the two spins have 0.12 and 0.56 states per eV and atom, with root-mean-square velocities of 7.65 and 2.13 × 10⁵ m/s. With one relaxation time, the current's spin polarisation is 46%, in favour of the majority spin."]}, "run_times": {"this_property": ["r²SCAN single point with band energies, 20 runs (16 atoms, 864 k-points, spin-polarised): from 33 s (bands at 98 k-points) to 2.5 min (bands at 244 k-points) on 16 vCPUs, summing to 27 min.", "BoltzTraP2, band interpolation and Boltzmann transport, 5 runs (16 atoms): from 22 s (31 bands, 44 irreducible k-points) to 54 s (32 bands, 1,467 irreducible k-points) on 4 vCPUs (AMD EPYC), summing to 2.8 min.", "Together these used 7.4 vCPU-hours."]}}